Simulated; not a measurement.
{"material": "amorphous SiO₂/largely crystalline HfO₂ with an oxide layer of 75% Tb and 25% Sc", "family": "dipole layers between amorphous silica and largely crystalline hafnia", "design": {"dopant": "Sc", "codopant": "Tb", "share": 75}, "added_cations_1e14_per_cm2": {"Sc": 1.81, "Tb": 5.44}, "method": "Learned potentials made this structure. NEP89 quenched the two films, and PET-MAD relaxed them, and then, with every mass set to 25 u, melted the middle of the stack at 5000 K, held it at 3200 K for 4.5 ps, cooled it to 1400 K in 9 ps and then to 100 K, and relaxed it. r²SCAN in our DFT code at 500 eV (PAW, Γ point, dipole correction) then relaxed it for up to 12 steps, towards 0.12 eV/Å. Atoms tagged 0 stayed where the potentials put them, and those tagged 2 moved as one body. The undoped stacks' and crystalline oxides' values were calculated beforehand in our DFT code, with the same PAW files. A threshold shift is the vacuum step of a blank, which is the same stack with a layer of HfO₂, less this stack's. The learned potential is poor for open 4f shells, so it melted Y in place of Tb, and only the DFT relaxation tells the two apart. There Tb is trivalent, with its 4f electrons held in the core, so their levels are left out of the gap.", "check_against_measurements": "This method missed its check: for six elements, differences between mean shifts were 0.32 V off, where 0.25 was allowed and predicting no change gives 0.44. That supports a large change's direction, and not its size. The other quantities are unchecked. Measured with Sc alone, in other stacks: −0.05 V for a whole film of its oxide, with fixed charge taken out (Adachi et al., ECS Transactions 11(4), 157, 2007). No measured shift was compared for Tb.", "limits": "There is no silicon channel, gate metal or fixed charge, and the layer was put at the interface by hand. The potentials have no explicit long-range electrostatics. PET-MAD's energies favour large dipoles more than r²SCAN's do, so it probably exaggerates differences between layers. The slab's free faces can set its gap. The melt's height is fixed by an assumed volume for each oxide, which the added thickness mostly repeats.", "note": "This is one small glass. Its step scatters from glass to glass by 0.6 to 1.2 V, depending on the layer, so only the mean of many is a prediction. A state's shares are as our DFT code divides it among the atoms, and another division would give other shares.", "caution": "Some of these results are doubtful; see the notes after them.", "zero_of_the_shifts": "The blank only adds HfO₂ to HfO₂, which should shift nothing, yet its vacuum step lies 0.26 ± 0.05 V from that of the stack with no layer, for an unknown cause. So the zero of these shifts is unsure by about that much, and those from the blank were mostly more negative than the measured ones. This layer's mean shift is negative from the blank and positive from the stack with no layer, so the calculation doesn't show which way it moves a threshold.", "threshold_shift_of_all_cells_V": {"mean": -0.254, "standard_error": 0.078, "cells": 127, "mean_from_the_stack_with_no_layer": 0.014}, "r2SCAN": {"vacuum_step_hafnia_less_silica_eV": -1.077, "slab_gap_eV": 4.294, "highest_filled_state_shares": {"Si": 0.0, "O": 0.94, "Hf": 0.06, "Tb": 0.0, "Sc": 0.0}, "lowest_empty_state_shares": {"Si": 0.0, "O": 0.39, "Hf": 0.61, "Tb": 0.0, "Sc": 0.0}, "threshold_shift_V": -0.189, "largest_force_left_eV_per_angstrom": 0.653, "dopants": {"Sc": {"effective_coordination_number": 5.09, "oxygen_bond_angstrom": 2.09, "share_of_its_oxygens_on_Si": 0.45, "share_of_its_oxygens_on_Hf": 0.64}, "Tb": {"effective_coordination_number": 5.08, "oxygen_bond_angstrom": 2.261, "share_of_its_oxygens_on_Si": 0.5, "share_of_its_oxygens_on_Hf": 0.5}}, "Si_O_Si_bridges": 39, "oxygens_on_one_Si": 18, "O_O_bonds": 0}, "structure_from_the_learned_potentials": {"cell_angstrom": [10.5, 10.5, 29.0], "elements": "Si O Si O O O O O O Si O O Si O O O Si O O O Si O O O Si O O O O O Si O Si Si Si Si Si Si O O O O O Si Si O O O Si O O Si O Si Si O O Si O Si O O O O Si O O O O O Si O O O O Hf O O O O Hf O O Hf O Hf Hf O O O O O Hf O Hf O Hf O Hf Hf Hf O Hf O Hf O Hf O Hf O O Hf O O Hf O Hf O O O O O O Hf Hf Hf Hf O O O O Hf O O O O O O O O O Hf O O Tb O O Sc Tb O Tb Tb O O O Sc O Tb O O Tb O O O", "tags": "11010110011110111000000011111010111100011100100100101001100110111001000112222112122212121111211211121212221122211211221112111221122222221111221211111111111111111111", "positions_angstrom": [[8.498, 2.836, 11.398], [7.632, 2.7, 16.064], [9.562, 9.841, 6.454], [0.507, 7.575, 12.29], [8.583, 8.67, 5.846], [9.934, 3.395, 10.968], [1.299, 1.74, 12.027], [3.155, 3.699, 8.009], [9.185, 4.072, 5.75], [4.658, 4.162, 10.836], [2.049, 0.094, 10.027], [10.401, 10.056, 11.416], [7.554, 7.931, 9.745], [2.905, 9.26, 7.742], [4.478, 9.898, 9.768], [5.37, 5.301, 11.771], [2.98, 9.43, 9.336], [1.441, 1.63, 7.445], [7.373, 2.01, 5.929], [2.531, 6.176, 7.459], [7.741, 3.559, 6.38], [5.068, 5.57, 7.739], [2.299, 7.861, 5.519], [6.284, 1.317, 8.2], [1.39, 0.196, 11.499], [1.581, 2.985, 9.774], [9.047, 8.068, 10.428], [4.217, 2.956, 11.896], [3.924, 6.41, 16.529], [8.574, 0.166, 7.471], [4.095, 6.516, 14.89], [7.752, 3.458, 8.036], [5.405, 9.783, 11.081], [6.813, 2.596, 9.058], [4.978, 1.823, 12.847], [7.467, 8.179, 19.089], [7.122, 0.737, 6.944], [2.515, 6.272, 5.842], [0.587, 4.054, 7.465], [4.744, 8.857, 12.258], [6.182, 2.578, 13.687], [3.636, 5.159, 9.964], [2.121, 0.061, 5.541], [1.067, 1.28, 5.876], [6.97, 5.652, 11.585], [4.037, 5.784, 5.365], [10.129, 0.573, 5.542], [2.619, 8.011, 9.959], [3.575, 5.255, 8.294], [0.416, 9.106, 6.966], [4.271, 0.97, 14.076], [7.108, 8.424, 6.545], [7.79, 2.033, 10.186], [5.492, 5.781, 6.179], [1.964, 9.177, 6.416], [5.636, 0.731, 11.814], [7.581, 6.521, 12.758], [1.657, 3.068, 8.181], [7.347, 8.009, 8.105], [0.997, 3.181, 11.263], [7.065, 6.438, 10.155], [6.373, 9.893, 6.386], [6.768, 9.118, 10.529], [1.494, 4.391, 12.184], [9.79, 8.586, 11.777], [0.985, 2.749, 5.167], [1.237, 5.369, 5.294], [5.602, 3.447, 9.718], [6.233, 7.219, 5.913], [6.572, 4.59, 5.853], [0.334, 4.105, 5.864], [5.352, 7.462, 14.565], [6.806, 9.784, 14.679], [2.275, 8.17, 22.013], [0.512, 3.236, 23.828], [4.024, 7.056, 22.299], [5.77, 5.65, 21.814], [0.56, 1.496, 20.143], [9.083, 8.915, 13.248], [7.528, 0.43, 23.764], [5.647, 0.368, 19.752], [4.02, 3.24, 23.826], [0.519, 0.428, 23.77], [4.018, 1.805, 22.301], [2.761, 7.025, 14.1], [0.524, 7.053, 22.306], [9.336, 5.443, 19.688], [7.516, 3.239, 23.824], [4.906, 3.227, 16.568], [6.198, 7.961, 18.134], [9.664, 4.042, 14.49], [9.249, 1.198, 18.154], [9.266, 4.389, 23.401], [7.813, 6.903, 20.032], [6.1, 3.908, 15.198], [2.262, 0.393, 21.816], [9.299, 0.014, 19.708], [2.18, 7.343, 18.218], [7.653, 2.338, 18.078], [2.266, 4.388, 23.401], [0.304, 8.027, 17.962], [5.768, 2.921, 22.006], [9.114, 5.014, 16.227], [4.017, 5.68, 23.767], [0.514, 1.803, 22.299], [4.03, 8.488, 23.828], [0.618, 2.77, 15.139], [0.441, 6.84, 20.142], [5.769, 4.39, 23.395], [7.524, 8.489, 23.825], [5.775, 8.173, 22.004], [4.176, 7.967, 17.885], [8.231, 4.199, 18.499], [9.267, 5.649, 21.82], [2.212, 5.841, 19.661], [0.619, 9.544, 19.388], [9.277, 9.641, 23.397], [9.278, 8.171, 22.012], [10.392, 3.311, 16.944], [2.307, 1.267, 18.164], [7.466, 1.593, 20.087], [0.529, 8.486, 23.833], [4.026, 9.605, 19.195], [1.002, 2.829, 18.547], [2.334, 0.147, 19.773], [7.519, 1.805, 22.295], [5.777, 9.638, 23.396], [9.854, 6.18, 17.831], [9.596, 6.646, 15.168], [5.772, 0.396, 21.814], [7.515, 5.682, 23.773], [7.524, 7.056, 22.3], [4.021, 0.43, 23.769], [2.265, 2.917, 22.016], [9.273, 0.396, 21.809], [2.26, 5.645, 21.818], [0.442, 4.244, 19.845], [8.863, 8.752, 18.409], [3.897, 6.801, 19.999], [0.643, 8.918, 16.326], [0.518, 5.678, 23.778], [2.276, 9.639, 23.401], [4.007, 1.455, 20.242], [9.266, 2.923, 22.007], [4.005, 1.134, 16.602], [2.422, 2.411, 15.878], [2.117, 9.79, 12.667], [3.135, 4.323, 16.331], [0.513, 5.7, 13.634], [7.649, 4.197, 11.616], [2.861, 7.675, 11.966], [8.044, 1.098, 14.401], [4.122, 9.376, 16.354], [2.482, 4.267, 18.319], [4.42, 4.937, 14.602], [4.937, 9.459, 14.333], [7.286, 9.535, 20.001], [7.634, 7.593, 14.522], [5.952, 1.144, 17.943], [10.286, 0.95, 14.82], [0.536, 9.461, 14.317], [7.236, 5.479, 15.738], [1.556, 4.705, 15.222], [8.621, 1.843, 12.614]]}, "structure_after_r2SCAN": {"cell_angstrom": [10.5, 10.5, 29.0], "elements": "Si O Si O O O O O O Si O O Si O O O Si O O O Si O O O Si O O O O O Si O Si Si Si Si Si Si O O O O O Si Si O O O Si O O Si O Si Si O O Si O Si O O O O Si O O O O O Si O O O O Hf O O O O Hf O O Hf O Hf Hf O O O O O Hf O Hf O Hf O Hf Hf Hf O Hf O Hf O Hf O Hf O O Hf O O Hf O Hf O O O O O O Hf Hf Hf Hf O O O O Hf O O O O O O O O O Hf O O Tb O O Sc Tb O Tb Tb O O O Sc O Tb O O Tb O O O", "tags": "11010110011110111000000011111010111100011100100100101001100110111001000112222112122212121111211211121212221122211211221112111221122222221111221211111111111111111111", "positions_angstrom": [[8.529, 2.846, 11.356], [7.427, 2.41, 15.659], [9.562, 9.841, 6.454], [0.415, 7.673, 12.266], [8.583, 8.67, 5.846], [9.906, 3.372, 10.714], [1.227, 1.933, 12.07], [3.155, 3.699, 8.009], [9.185, 4.072, 5.75], [4.649, 4.068, 10.786], [2.164, 0.21, 10.12], [10.458, 10.142, 11.392], [7.542, 7.869, 9.72], [2.905, 9.26, 7.742], [4.39, 9.535, 9.62], [5.385, 5.193, 11.706], [2.82, 9.414, 9.352], [1.441, 1.63, 7.445], [7.373, 2.01, 5.929], [2.531, 6.176, 7.459], [7.741, 3.559, 6.38], [5.068, 5.57, 7.739], [2.299, 7.861, 5.519], [6.284, 1.317, 8.2], [1.435, 0.318, 11.576], [1.652, 2.978, 9.762], [9.032, 8.152, 10.343], [4.12, 2.816, 11.711], [3.645, 6.076, 16.19], [8.574, 0.166, 7.471], [3.896, 6.228, 14.574], [7.752, 3.458, 8.036], [5.195, 9.424, 10.979], [6.801, 2.593, 9.04], [4.836, 1.61, 12.65], [7.065, 7.832, 18.66], [7.122, 0.737, 6.944], [2.515, 6.272, 5.842], [0.587, 4.054, 7.465], [4.413, 8.406, 11.976], [6.159, 2.344, 13.267], [3.61, 5.203, 9.979], [2.121, 0.061, 5.541], [1.067, 1.28, 5.876], [6.98, 5.621, 11.507], [4.037, 5.784, 5.365], [10.129, 0.573, 5.542], [2.124, 8.11, 9.944], [3.575, 5.255, 8.294], [0.416, 9.106, 6.966], [4.167, 0.904, 13.96], [7.108, 8.424, 6.545], [7.671, 2.031, 10.253], [5.492, 5.781, 6.179], [1.964, 9.177, 6.416], [5.321, 0.388, 11.689], [7.558, 6.595, 12.6], [1.657, 3.068, 8.181], [7.347, 8.009, 8.105], [0.941, 3.308, 11.154], [7.11, 6.333, 10.044], [6.373, 9.893, 6.386], [6.662, 8.932, 10.566], [1.389, 4.68, 11.878], [9.74, 8.697, 11.699], [0.985, 2.749, 5.167], [1.237, 5.369, 5.294], [5.567, 3.477, 9.609], [6.233, 7.219, 5.913], [6.572, 4.59, 5.853], [0.334, 4.105, 5.864], [5.142, 7.21, 14.336], [6.421, 9.559, 14.363], [1.851, 7.82, 21.583], [0.088, 2.887, 23.398], [3.6, 6.706, 21.87], [5.345, 5.3, 21.384], [0.128, 1.147, 19.695], [8.933, 9.043, 13.119], [7.104, 0.08, 23.335], [5.234, 0.006, 19.337], [3.596, 2.891, 23.396], [0.094, 0.078, 23.341], [3.594, 1.456, 21.871], [2.606, 6.841, 13.773], [0.1, 6.704, 21.876], [8.936, 5.052, 19.311], [7.092, 2.89, 23.394], [4.725, 2.943, 16.259], [5.779, 7.638, 17.722], [9.499, 4.035, 14.145], [8.785, 0.829, 17.702], [8.842, 4.039, 22.971], [7.409, 6.552, 19.599], [5.887, 3.604, 14.847], [1.838, 0.043, 21.386], [8.892, -0.326, 19.266], [1.782, 6.917, 17.796], [7.211, 1.994, 17.656], [1.842, 4.038, 22.971], [-0.085, 7.657, 17.578], [5.344, 2.571, 21.576], [8.804, 4.683, 15.941], [3.592, 5.33, 23.337], [0.09, 1.453, 21.869], [3.606, 8.139, 23.398], [0.394, 2.595, 14.608], [0.038, 6.489, 19.747], [5.345, 4.04, 22.965], [7.099, 8.139, 23.396], [5.35, 7.823, 21.574], [3.746, 7.642, 17.512], [7.858, 3.839, 18.082], [8.843, 5.299, 21.39], [1.804, 5.474, 19.256], [0.194, 9.17, 19.01], [8.853, 9.292, 22.967], [8.853, 7.821, 21.583], [10.117, 3.028, 16.483], [1.897, 0.928, 17.73], [7.028, 1.267, 19.669], [0.104, 8.136, 23.403], [3.592, 9.274, 18.793], [0.638, 2.509, 18.096], [1.895, -0.182, 19.337], [7.095, 1.455, 21.865], [5.353, 9.288, 22.966], [9.536, 5.766, 17.534], [9.332, 6.531, 15.142], [5.347, 0.047, 21.384], [7.091, 5.332, 23.343], [7.1, 6.706, 21.87], [3.596, 0.08, 23.34], [1.841, 2.567, 21.586], [8.848, 0.046, 21.38], [1.836, 5.295, 21.388], [0.061, 3.876, 19.445], [8.44, 8.379, 17.921], [3.477, 6.48, 19.604], [0.544, 8.708, 16.138], [0.094, 5.328, 23.348], [1.851, 9.289, 22.972], [3.6, 1.113, 19.806], [8.842, 2.574, 21.578], [3.678, 0.839, 16.229], [2.129, 2.184, 15.477], [2.143, 10.04, 12.801], [2.916, 4.024, 16.022], [0.286, 5.782, 13.603], [7.722, 4.214, 11.627], [2.671, 6.869, 11.503], [7.908, 0.719, 14.039], [3.689, 9.056, 15.95], [2.147, 3.899, 17.955], [4.212, 4.658, 14.236], [4.531, 9.173, 13.986], [6.9, 9.185, 19.581], [7.372, 7.488, 14.466], [5.579, 0.733, 17.52], [10.096, 0.75, 14.667], [0.521, 9.354, 14.163], [6.957, 5.191, 15.374], [1.39, 4.527, 14.923], [8.831, 1.893, 12.569]]}, "notes_on_the_results": {"known_limit": "Where our DFT code holds a lanthanide's 4f shell in the core, it uses pslibrary's PAW files with an added f projector. That projector was set by agreement with VASP, so a repeat in VASP isn't wholly independent. "}, "run_times": ["melt and quench of 2 cells with the learned potential PET-MAD, 64 runs (164 atoms): 1,965 to 4,419 s each on 4 vCPUs (AMD EPYC, Intel Xeon).", "r²SCAN relaxation in our DFT code, 128 runs (164 atoms): 109 to 863 s each on 16 vCPUs (AMD EPYC, Intel Xeon).", "HSE06 single point in our DFT code, 4 runs (164 atoms): 542 to 845 s each on 16 vCPUs (AMD EPYC, Intel Xeon)."]}